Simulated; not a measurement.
{"title": "AsH₃(g) → AsH₂* + H*, at two bonded surface atoms (bare In and bare As) on InAs(110)", "sort": "dissociative adsorption", "process": "epitaxy on InAs from the vapour, or its doping, pretreatment or contamination", "equation": "AsH₃(g) → AsH₂* + H*", "surface": "InAs(110): unreconstructed, and the face of cleavage rather than the usual one of growth. It is clean. The site is two bonded surface atoms (In and As), which are bare. In the equation, * marks a group on the surface.", "molecules": ["arsine"], "series": [{"series": "dissociative adsorption, as the crystal changes (reaction: AsH₃(g) → AsH₂* + H*; face: (110); cover of the other sites: none; site: two bonded surface atoms)", "what_changes": "the crystal", "here": "InAs, at two bonded surface atoms (bare In and bare As)"}, {"series": "dissociative adsorption, as the reaction changes (crystal: InAs; face: (110); cover of the other sites: none; at two bonded surface atoms (bare In and bare As))", "what_changes": "the reaction", "here": "AsH₃(g) → AsH₂* + H*"}, {"series": "dissociative adsorption, as the face changes (reaction: AsH₃(g) → AsH₂* + H*; crystal: InAs; cover of the other sites: none)", "what_changes": "the face", "here": "(110), at two bonded surface atoms (bare In and bare As)"}], "method": {"slab": "The slab has 5 atomic layers, and was built at the bulk's r²SCAN+rVV10 lattice constants. Its lowest layer is held, as is the underside's ending of H. The top's reconstruction and cover were chosen, and weren't tested against others. For this record DFT relaxed all but the 24 held atoms of the slab's 72 (In₃₀As₃₀H₁₂), in a periodic cell of 12.90 by 12.17 Å at 90° (1.57 nm²) that is 27.5 Å high.", "dft": "Plane-wave PAW DFT in our DFT code, with a cutoff of 510 eV (around which the plane waves fade out), a 2×2 mesh of k-points shifted from Γ by 0.5 and 0.5 of a step, Gaussian smearing of 0.02 eV and a dipole correction. Each gas is one molecule in a box, at the same cutoff. Structures were converged on r²SCAN+rVV10's own forces, to 0.03 eV/Å unless a doubt says otherwise, by our optimiser, in which a learned potential only chooses the next point. Each energy is then a single point with a search for lower electronic states, magnetic ones included. The values in HSE06-D3(BJ), rev-vdW-DF2, RPBE and ωB97M-V are such single points on r²SCAN+rVV10's structures, and not those methods' own minima or saddles. RPBE has no dispersion term, so can put a state that dispersion binds, as it does a large adsorbed molecule, far too high.", "search": "Paths were searched with the potential PET-MAD (PET-MAD-S 1.6, learned from r²SCAN without spin), with D3(BJ) added. From 2 choices of reacting atoms it relaxed 109 poses with the bonds half made, tried to climb from 16 of them to saddles, and drove the bonds from 10 other starts, and found 18 paths, repeats included. The choices were of these sorts: AsH₂ goes to the In atom and H to the As atom; AsH₂ goes to the As atom and H to the In atom. 5 of the lowest paths were then tried in DFT. The record gives one that runs downhill from the gas if there is one, and otherwise the lowest, preferring those without side reactions. Each saddle has a negative curvature in DFT, and was followed down on both sides. A lower path, or another reaction altogether, may exist. Any barrier between the gas and the path's start wasn't searched for in DFT.", "zero_point_terms": "They are harmonic, from the vibrations of 10 atoms at and around the reacting bonds, with all the others held. Each is for r²SCAN+rVV10's own states, and needn't suit a method whose value is between others.", "warnings": "The optimiser's points go through the program's interface for dynamics, which can warn of a trajectory's energy whenever the search jumps to an unrelated structure. A real change of electronic state at a given structure shows against its single point, and is then listed as a doubt."}, "known_errors": ["This sort of step missed our check against measurements. Against 3 measured activation energies of hydrides' and HCl's sticking on Si(001) and Ge(001), with zero-point terms added and the lowest of our mechanisms for each, r²SCAN+rVV10 was off by 0.33 eV on average (98% of their mean size), and too low in each. On the same structures the error was 0.26 eV (77%) in HSE06-D3(BJ), 0.21 eV (62%) in rev-vdW-DF2, 0.19 eV (57%) in RPBE. An apparent activation energy of sticking is only a rough measure of the saddle's energy from the gas.", "In 94 random steps of this kind, a second search with two to four times the tries found a path more than 0.1 eV lower, or one with no barrier, in 6, where barriers averaged 1.0 eV. Six slower ones hadn't ended, and neither search can find a mechanism that wasn't among its routes.", "On our structures, mostly of non-metals, VASP's single points repeated 133 of r²SCAN+rVV10's barriers to 0.008 eV on average (1% of their mean size), and 159 reaction energies to 0.012 eV (1%). A finer k-mesh moved such values by under 0.01 eV on average (under 1%), and by 0.17 eV at most.", "Energies are electronic ones, extrapolated to no smearing, with no zero-point, thermal or entropy terms and no spin–orbit coupling. They hold for this slab and coverage, and the slab's size wasn't varied for this case."], "reacting_bonds": {"site_and_mechanism": "AsH₂ goes to the In atom and H to the As atom", "bonds_to_form": ["As73–In8", "H74–As4"], "bonds_to_break": ["As73–H74"]}, "outcome": "One saddle was found on the path.", "values": [{"quantity": "barrier", "definition": "The energy of the saddle less that of the path's start.", "eV": {"r²SCAN+rVV10": 1.19, "HSE06-D3(BJ)": 1.24, "rev-vdW-DF2": 1.15, "RPBE": 1.17, "ωB97M-V": 1.52}, "agreement": "The slab's 4 methods with dispersion span 0.37 eV, or 31% of r²SCAN+rVV10's value.", "zero_point_term_to_add_eV": {"r²SCAN+rVV10": -0.1}}, {"quantity": "saddle's energy from the gas", "definition": "The energy of the saddle less that of the reactants apart. It's negative where the saddle lies below the gas's level.", "eV": {"r²SCAN+rVV10": 0.6, "HSE06-D3(BJ)": 0.49, "rev-vdW-DF2": 0.7, "RPBE": 1.13, "ωB97M-V": 0.9}, "agreement": "The slab's 4 methods with dispersion agree on the sign, and span 0.41 eV, or 68% of r²SCAN+rVV10's value. RPBE, without dispersion, has the same sign as r²SCAN+rVV10.", "zero_point_term_to_add_eV": {"r²SCAN+rVV10": -0.05}}, {"quantity": "reverse barrier", "definition": "The energy of the saddle less that of the path's end.", "eV": {"r²SCAN+rVV10": 1.28, "HSE06-D3(BJ)": 1.36, "rev-vdW-DF2": 1.26, "RPBE": 1.27, "ωB97M-V": 1.62}, "agreement": "The slab's 4 methods with dispersion span 0.36 eV, or 28% of r²SCAN+rVV10's value.", "zero_point_term_to_add_eV": {"r²SCAN+rVV10": -0.07}}, {"quantity": "adsorption energy", "definition": "The energy of the path's start less that of the reactants apart. It's negative where the gas binds, before it reacts. Only places near the reacting sites were searched.", "eV": {"r²SCAN+rVV10": -0.59, "HSE06-D3(BJ)": -0.75, "rev-vdW-DF2": -0.45, "RPBE": -0.03, "ωB97M-V": -0.62}, "agreement": "The slab's 4 methods with dispersion agree on the sign, and span 0.30 eV, or 51% of r²SCAN+rVV10's value.", "zero_point_term_to_add_eV": {"r²SCAN+rVV10": 0.05}}, {"quantity": "reaction energy", "definition": "The energy of the path's end less that of the reactants apart. It's negative where the step releases energy. The product is the minimum in which this path ends, and may not be the lowest.", "eV": {"r²SCAN+rVV10": -0.69, "HSE06-D3(BJ)": -0.87, "rev-vdW-DF2": -0.56, "RPBE": -0.14, "ωB97M-V": -0.72}, "agreement": "The slab's 4 methods with dispersion agree on the sign, and span 0.31 eV, or 45% of r²SCAN+rVV10's value. RPBE, without dispersion, has the same sign as r²SCAN+rVV10.", "zero_point_term_to_add_eV": {"r²SCAN+rVV10": 0.02}}], "rate_constants": {"about": "log₁₀ of rates in s⁻¹ over one saddle at one site, by harmonic transition-state theory. Each takes its method's energies, and r²SCAN+rVV10's quantum vibrations of the atoms that the zero-point terms cover, with those under 50 cm⁻¹ raised to that. The spread is that of the methods with dispersion. It isn't the whole error, since tunnelling, other paths, anharmonic motion and the other atoms' entropy are left out. None is given where a barrier is too low for the theory, or from a molecule that the method binds by under 3kT. They haven't been checked against measurements, and aren't rates of growth or etching.", "tables": [{"of": "From the gas over the saddle. It's for a free site and an ideal gas at 1 Torr, and holds while adsorbed molecules mostly desorb again. None is given where they would mostly fill the site.", "rates": [{"celsius": 400, "log10_per_second": {"r²SCAN+rVV10": -1.9, "HSE06-D3(BJ)": -1.1, "rev-vdW-DF2": -2.7, "RPBE": -5.9, "ωB97M-V": -4.2}, "spread_in_decades": 3.1}, {"celsius": 550, "log10_per_second": {"r²SCAN+rVV10": -1.0, "HSE06-D3(BJ)": -0.4, "rev-vdW-DF2": -1.6, "RPBE": -4.3, "ωB97M-V": -2.9}, "spread_in_decades": 2.5}, {"celsius": 700, "log10_per_second": {"r²SCAN+rVV10": -0.4, "HSE06-D3(BJ)": 0.2, "rev-vdW-DF2": -0.9, "RPBE": -3.1, "ωB97M-V": -1.9}, "spread_in_decades": 2.1}]}, {"of": "From the path's start over the saddle. The molecule can desorb instead, so this doesn't rank gases by how readily they react.", "rates": [{"celsius": 400, "log10_per_second": {"r²SCAN+rVV10": 4.0, "HSE06-D3(BJ)": 3.5, "rev-vdW-DF2": 4.2, "RPBE": null, "ωB97M-V": 1.5}, "spread_in_decades": 2.7}, {"celsius": 550, "log10_per_second": {"r²SCAN+rVV10": 5.5, "HSE06-D3(BJ)": 5.1, "rev-vdW-DF2": 5.7, "RPBE": null, "ωB97M-V": 3.5}, "spread_in_decades": 2.2}, {"celsius": 700, "log10_per_second": {"r²SCAN+rVV10": 6.5, "HSE06-D3(BJ)": 6.3, "rev-vdW-DF2": 6.7, "RPBE": null, "ωB97M-V": 4.8}, "spread_in_decades": 1.9}]}, {"of": "Backwards from the path's end over the saddle.", "rates": [{"celsius": 400, "log10_per_second": {"r²SCAN+rVV10": 3.2, "HSE06-D3(BJ)": 2.6, "rev-vdW-DF2": 3.4, "RPBE": 3.3, "ωB97M-V": 0.6}, "spread_in_decades": 2.8}, {"celsius": 550, "log10_per_second": {"r²SCAN+rVV10": 4.9, "HSE06-D3(BJ)": 4.4, "rev-vdW-DF2": 5.0, "RPBE": 4.9, "ωB97M-V": 2.8}, "spread_in_decades": 2.2}, {"celsius": 700, "log10_per_second": {"r²SCAN+rVV10": 6.0, "HSE06-D3(BJ)": 5.6, "rev-vdW-DF2": 6.2, "RPBE": 6.1, "ωB97M-V": 4.3}, "spread_in_decades": 1.9}]}]}, "states": {"about": "All of these are r²SCAN+rVV10's, unless a key names another method. An atom's number is its place in the cell, and a bonded neighbour is any atom within about 1.3 times the sum of the covalent radii, which at a saddle can be a mere contact. Energies count from the surface before the step, with any arriving gas far away. An imaginary wavenumber is from DFT's curvature along a direction that the optimiser's model gave, so its size is a lower limit. Stiff vibrations are the harmonic ones above 1300 cm⁻¹, of the atoms around the reacting bonds alone. A slab's gap and edges are those of the whole thin slab at its k-points, surface states and underside included, so they aren't the material's own. Those points omit Γ, so they can overstate even the slab's gap, and serve only to compare states. Where a molecule has no bound empty level, its LUMO is a state of its box. The dipole is the whole cell's, and is positive where its positive end is on top.", "in_order": [{"state": "the surface before the step", "is": "a minimum", "bonded_neighbours_Å": {"As4": "In7 2.61, In8 2.61, In16 2.65", "In8": "As20 2.60, As5 2.61, As4 2.61"}, "bader_charges_e": {"As4": -0.68, "In8": 0.74}, "gap_eV": {"r²SCAN+rVV10": 1.79, "HSE06-D3(BJ)": 2.13}, "band_edges_from_the_vacuum_eV": {"r²SCAN+rVV10": {"highest_filled": -5.36, "lowest_empty": -3.57}, "HSE06-D3(BJ)": {"highest_filled": -5.51, "lowest_empty": -3.38}}, "dipole_e_Å": 0.12}, {"state": "the arriving gas", "is": "a molecule of AsH₃", "lengths_Å": {"As73–H74": 1.52}, "stiff_vibrations_per_cm": [2189, 2204, 2204], "bonded_neighbours_Å": {"As73": "H76 1.52, H75 1.52, H74 1.52", "H74": "As73 1.52"}, "bader_charges_e": {"As73": 0.75, "H74": -0.25}, "homo_lumo_gap_eV": {"r²SCAN+rVV10": 6.79, "HSE06-D3(BJ)": 6.85}}, {"state": "the path's start", "is": "a minimum", "energy_eV": -0.59, "lengths_Å": {"As73–In8": 2.89, "H74–As4": 4.26, "As73–H74": 1.51}, "stiff_vibrations_per_cm": [2216, 2239, 2259], "bonded_neighbours_Å": {"As4": "In7 2.60, In8 2.63, In16 2.64", "In8": "As20 2.62, As5 2.63, As4 2.63, As73 2.89", "As73": "H76 1.50, H75 1.50, H74 1.51, In8 2.89", "H74": "As73 1.51"}, "bader_charges_e": {"As4": -0.71, "In8": 0.78, "As73": 0.72, "H74": -0.22, "sum over the atoms from the gas": 0.1}, "gap_eV": {"r²SCAN+rVV10": 1.81, "HSE06-D3(BJ)": 2.16}, "dipole_e_Å": 0.44}, {"state": "the saddle", "is": "a saddle", "energy_eV": 0.6, "lengths_Å": {"As73–In8": 2.68, "H74–As4": 1.76, "As73–H74": 1.88}, "angles_deg": {"H74–As73–In8": 77, "As73–H74–As4": 124}, "imaginary_wavenumber_per_cm": 771, "stiff_vibrations_per_cm": [2127, 2220], "bonded_neighbours_Å": {"As4": "H74 1.76, In7 2.60, In16 2.65, In8 2.69", "In8": "As20 2.60, As5 2.63, As73 2.68, As4 2.69", "As73": "H75 1.51, H76 1.52, H74 1.88, In8 2.68", "H74": "As4 1.76, As73 1.88"}, "bader_charges_e": {"As4": -0.67, "In8": 0.79, "As73": 0.28, "H74": 0.0, "sum over the atoms from the gas": -0.16}, "gap_eV": {"r²SCAN+rVV10": 1.82, "HSE06-D3(BJ)": 2.16}, "dipole_e_Å": 0.19}, {"state": "the path's end", "is": "a minimum", "energy_eV": -0.69, "lengths_Å": {"As73–In8": 2.62, "H74–As4": 1.51, "As73–H74": 4.46}, "stiff_vibrations_per_cm": [2138, 2159, 2182], "bonded_neighbours_Å": {"As4": "H74 1.51, In7 2.63, In16 2.65, In8 2.76", "In8": "As73 2.62, As5 2.63, As20 2.67, As4 2.76", "As73": "H76 1.52, H75 1.52, In8 2.62", "H74": "As4 1.51"}, "bader_charges_e": {"As4": -0.35, "In8": 0.79, "As73": 0.24, "H74": -0.22, "sum over the atoms from the gas": -0.47}, "gap_eV": {"r²SCAN+rVV10": 1.83, "HSE06-D3(BJ)": 2.18}, "dipole_e_Å": 0.02}]}, "structures": {"about": "Positions in Å of the reacting groups and the atoms that hold them, with the vacuum along +z. The slab is periodic in its plane, so two bonded atoms may be printed a cell apart. The minima and saddles are r²SCAN+rVV10's.", "the path's start": "As4 2.16 4.27 16.29; As5 6.46 4.24 16.28; In7 0.01 5.54 15.56; In8 4.32 5.66 15.70; In16 2.16 2.99 13.98; As20 4.30 7.50 13.84; As73 4.49 7.35 18.04; H74 3.86 6.77 19.28; H75 3.92 8.73 18.16; H76 5.84 7.63 18.63", "the saddle": "As4 2.16 4.40 16.03; As5 6.45 4.25 16.29; In7 -0.09 5.60 15.52; In8 4.42 5.85 15.82; In16 2.16 2.83 13.89; As20 4.32 7.54 13.85; As73 3.42 6.33 18.27; H74 2.46 4.81 17.71; H75 2.38 7.40 18.05; H76 4.07 6.94 19.50", "the path's end": "As4 2.21 4.60 15.85; As5 6.48 4.19 16.32; In7 -0.19 5.62 15.52; In8 4.57 5.99 16.18; In16 2.16 2.90 13.81; As20 4.32 7.44 13.95; As73 4.21 7.20 18.48; H74 1.98 3.63 16.99; H75 3.24 8.19 17.84; H76 5.39 8.12 18.18"}, "run_times": ["relaxations with the learned potential PET-MAD and D3(BJ) (72 atoms): 22 s on 8 vCPUs (AMD EPYC).", "search for the step's paths with the learned potential PET-MAD and D3(BJ) (76 atoms): 1,706 s on 16 vCPUs (AMD EPYC).", "r²SCAN+rVV10 relaxation in our DFT code, with the learned potential PET-MAD choosing the steps, 4 runs (72 to 76 atoms): 59 to 222 s each on 16 vCPUs (AMD EPYC, Intel Xeon).", "r²SCAN+rVV10 single point in our DFT code, with a search for lower electronic states, 7 runs (72 to 76 atoms): 103 to 448 s each on 16 vCPUs (AMD EPYC, Intel Xeon).", "r²SCAN+rVV10 relaxation of a molecule in our DFT code, with the learned potential PET-MAD choosing the steps (4 atoms): 14 s on 8 vCPUs (AMD EPYC).", "r²SCAN+rVV10 single point of a molecule in our DFT code, with a search for lower electronic states (4 atoms): 15 s on 8 vCPUs (AMD EPYC).", "r²SCAN+rVV10 search for saddles and their ends in our DFT code, with the learned potential PET-MAD choosing the steps (76 atoms): 5,447 s on 16 vCPUs (Intel Xeon).", "rev-vdW-DF2 single point of a molecule in our DFT code, with a search for lower electronic states (4 atoms): 11 s on 8 vCPUs (AMD EPYC).", "RPBE single point of a molecule in our DFT code, with a search for lower electronic states (4 atoms): 7 s on 8 vCPUs (AMD EPYC).", "HSE06-D3(BJ) single point of a molecule in our DFT code, with a search for lower electronic states (4 atoms): 12 s on 8 vCPUs (AMD EPYC).", "ωB97M-V single point of a molecule in our DFT code, with a search for lower electronic states (4 atoms): 36 s on 8 vCPUs (AMD EPYC).", "rev-vdW-DF2 single point in our DFT code, with a search for lower electronic states (72 atoms): 68 s on 16 vCPUs (AMD EPYC).", "RPBE single point in our DFT code, with a search for lower electronic states (72 atoms): 62 s on 16 vCPUs (AMD EPYC).", "HSE06-D3(BJ) single point in our DFT code, with a search for lower electronic states (72 atoms): 30 s on one H200.", "ωB97M-V single point in our DFT code, with a search for lower electronic states (72 atoms): 80 s on one H200.", "rev-vdW-DF2 single points on 3 structures in our DFT code, with a search for lower electronic states (76 atoms): 228 s on 16 vCPUs (AMD EPYC).", "RPBE single points on 3 structures in our DFT code, with a search for lower electronic states (76 atoms): 419 s on 16 vCPUs (AMD EPYC).", "HSE06-D3(BJ) single points on 3 structures in our DFT code, with a search for lower electronic states (76 atoms): 78 s on one H100.", "ωB97M-V single points on 3 structures in our DFT code, with a search for lower electronic states (76 atoms): 249 s on one H100.", "r²SCAN+rVV10 force constants by finite differences in our DFT code, 4 runs (72 to 76 atoms): 476 to 1,993 s each on 16 vCPUs (AMD EPYC, Intel Xeon).", "r²SCAN+rVV10 force constants by finite differences in our DFT code (4 atoms): 38 s on 8 vCPUs (AMD EPYC)."]}